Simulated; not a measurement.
{"formula": "PbAt2", "space_group": "P6_3mc", "property": "spin–orbit splittings at the band edges", "method": {"name": "r²SCAN with spin–orbit coupling", "program": "dft", "known_error": "In our tests on 11 semiconductors with no atom heavier than tellurium, r²SCAN's split-off energies were typically 5% under the measured ones (in Carrier and Wei, arXiv:cond-mat/0403409), while its gaps are usually too narrow, and its spin splittings have had only one test against measurement (Sakano et al., arXiv:1205.3005)."}, "notes": ["The bands, and so the gap, were made self-consistent with spin–orbit coupling, with no atom moved.", "The ground state's gap with the coupling is from another run, whose band edges were sought in another way.", "Coordinates of k are in the reciprocal axes of the conventional cell.", "The remaining notes are on the crystal's structure and ground state.", "Nearly all the compounds of At from which the hull is built are copies of like elements' compounds, so a missing competing phase is likelier than usual.", "Spin–orbit coupling, left out unless a result names it, is strong in At. In our r²SCAN tests it raised four astatides' formation energies by 0.2 eV per At atom, lowered KAtF₄'s by as much, and narrowed the astatides' gaps by up to 0.9 eV.", "The ground state's two gaps alone don't show whether spin–orbit coupling has inverted the bands.", "Without spin–orbit coupling, the gap in r²SCAN+rVV10 of a compound of Pb, Bi or Po can be far wider than the real one, as it is in PbTe and Bi₂Te₃.", "With spin–orbit coupling a gap in r²SCAN+rVV10 is usually too narrow, unless the bands are inverted, so it needn't be nearer the real one than the gap without."], "caution": "Some of these results are doubtful; see the notes after them.", "structure": {"cell": {"a": 4.607, "c": 14.537}, "sites": [["Pb", "2b", "1/3", "2/3", 0], ["At", "2a", 0, 0, 0.1358], ["At", "2b", "1/3", "2/3", 0.3642]], "relaxed_in": "r²SCAN+rVV10", "starting_structure": "a guess, made by putting other elements into another crystal's structure, with its cell estimated from like compounds, by learned potentials and a fit to DFT's volumes"}, "values": {"r²SCAN_gap_without_the_coupling_eV": 1.9, "r²SCAN_gap_with_the_coupling_eV": 0.63, "valence_top_at": "near k = (0.01, 0, 0)", "conduction_bottom_at": "near k = (0.01, 0, 0)", "valence_spin_splitting_meV": 5, "valence_spin_splitting_coefficient_α_eV_Å": 0.33, "conduction_spin_splitting_meV": 3, "conduction_spin_splitting_coefficient_α_eV_Å": 0.34}, "ground_state": {"method": "r²SCAN+rVV10", "program": "dft", "energy_above_hull_meV_per_atom": 0, "magnetic_order": "none"}, "notes_on_the_results": {"notes": ["In so narrow a gap the coupling may have inverted the bands, which this calculation doesn't check.", "Without the coupling, neither edge is a threefold level that lies clear of the other bands, so no split-off energy is given.", "Spins at the valence edge: the band's two branches lie 4.6 meV apart. The edge lies 0.007 Å⁻¹ from Γ, where time reversal makes them meet, and under 1 meV higher than the band there. Near Γ they part by 2αk, with a linear coefficient α of 0.33 eV Å across [0 0 1] and next to nothing along it. The spins circle round the point at right angles to k, in Rashba's pattern. Their component along any one axis makes up at most 50% of their squared length, with each direction of k weighted by its splitting squared. Rashba's pattern makes up 100% of the spins' squared length, with the same weights.", "Spins at the conduction edge: the band's two branches lie 2.8 meV apart. The edge lies 0.004 Å⁻¹ from Γ, where time reversal makes them meet, and under 1 meV lower than the band there. Near Γ they part by 2αk, with a linear coefficient α of 0.34 eV Å across [0 0 1] and next to nothing along it. The spins circle round the point at right angles to k, in Rashba's pattern. Their component along any one axis makes up at most 50% of their squared length, with each direction of k weighted by its splitting squared. Rashba's pattern makes up 100% of the spins' squared length, with the same weights."]}, "run_times": {"this_property": ["r²SCAN single point, 2 runs (6 atoms): 13 s (50 k-points) and 19 s (192 k-points) on 4 vCPUs (Intel Xeon).", "r²SCAN single point with band energies, 2 runs (6 atoms, 50 k-points): 13 s (bands at 3 k-points) and 39 s (bands at 44 k-points) on 4 vCPUs (Intel Xeon).", "r²SCAN+SOC single point with band energies (6 atoms, 50 k-points, with a search for the band edges over many further k-points): 1.9 min on 16 vCPUs (Intel Xeon).", "Together these used 37 vCPU-minutes."]}}